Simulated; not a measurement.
{"formula": "BiIn2Te4", "space_group": "I4/m", "property": "orbital make-up of the electronic states", "method": {"name": "r²SCAN+rVV10, with Löwdin's projections of the states", "program": "our DFT code", "known_error": "In our tests on 61 crystals, our DFT code and VASP agreed within 0.05 eV on a centre and 1 point on a share nine times in ten, but another choice of orbitals often changes a share by 10 to 60% of itself, and typically moves a centre by 0.1 eV, or by 0.3 for an early metal's d and 0.7 for a metal's p."}, "notes": ["Our DFT code projects the states on free atoms' orbitals, made orthogonal by Löwdin's method, and our own script averages over energy, so counts and shares are approximate.", "A shell's centre is the mean energy of the middle 80% of its filled states, over all its element's atoms, and its marks are the means around their 10% and 90% points. Its count includes its share of the bonds, so a formally empty shell has one too.", "Energies are from the valence-band top, and states are counted down to −17 eV. A shell may have gaps between its marks, so its centre is a mean and needn't be a level. Weight in a distant band can pull a mark far out, and the centre too.", "The shares of the highest filled and the lowest empty state are means over any states that are degenerate with them. Those within 0.3 eV can differ, since a flatter band nearby can outweigh that state.", "The rest of the states lies in shells that aren't named, such as most elements' outer s, or in no orbital, as between the atoms.", "These states are calculated without spin–orbit coupling, which would split Bi 6p, In 5p and Te 5p, and could mix or swap the make-up of the band edges.", "The remaining notes are on the crystal's structure and ground state.", "The ground state's two gaps alone don't show whether spin–orbit coupling has inverted the bands.", "Without spin–orbit coupling, the gap in r²SCAN+rVV10 of a compound of Pb, Bi or Po can be far wider than the real one, as it is in PbTe and Bi₂Te₃.", "With spin–orbit coupling a gap in r²SCAN+rVV10 is usually too narrow, unless the bands are inverted, so it needn't be nearer the real one than the gap without.", "r²SCAN+rVV10 can choose the wrong magnetic order, or give one to a crystal that really has none."], "caution": "The crystal's structure or ground state is in some doubt; see the notes after the results.", "structure": {"cell": {"a": 8.307, "c": 7.254}, "sites": [["Bi", "2a", 0, 0, 0], ["In", "4d", 0, 0.5, 0.25], ["Te", "8h", 0.1948, 0.327, 0]], "relaxed_in": "r²SCAN+rVV10", "starting_structure": "a calculated one from the Alexandria database"}, "values": {"filled_shells": {"Bi 6s": {"electrons_per_atom": 2.0, "centre_eV": -10.23, "lower_mark_eV": -11.9, "upper_mark_eV": -5.7}, "Bi 6p": {"electrons_per_atom": 2.7, "centre_eV": -2.07, "lower_mark_eV": -5.9, "upper_mark_eV": -0.3}, "In 5s": {"electrons_per_atom": 1.1, "centre_eV": -5.61, "lower_mark_eV": -11.1, "upper_mark_eV": -3.0}, "In 5p": {"electrons_per_atom": 1.7, "centre_eV": null, "lower_mark_eV": null, "upper_mark_eV": -1.2}, "Te 5s": {"electrons_per_atom": 1.8, "centre_eV": -10.5, "lower_mark_eV": -11.7, "upper_mark_eV": -6.4}, "Te 5p": {"electrons_per_atom": 4.3, "centre_eV": -1.99, "lower_mark_eV": -4.6, "upper_mark_eV": -0.5}}, "shares_within_0.3_eV_of_the_valence_band_top_percent": {"Te 5p": 67, "Bi 6p": 25, "Bi 6s": 3, "In 5p": 3, "In 5s": 1, "Te 5s": 1, "the rest": 2}, "shares_within_0.3_eV_of_the_conduction_band_bottom_percent": {"Bi 6p": 68, "Te 5p": 13, "In 5s": 11, "In 5p": 4, "Te 5s": 1, "the rest": 3}, "shares_of_the_highest_filled_state_percent": {"Te 5p": 89, "Bi 6s": 4, "In 5p": 3, "Te 5s": 2, "the rest": 2}, "shares_of_the_lowest_empty_state_percent": {"Bi 6p": 62, "In 5s": 18, "Te 5p": 13, "In 5p": 4, "Te 5s": 1, "the rest": 2}}, "ground_state": {"method": "r²SCAN+rVV10", "program": "our DFT code", "energy_above_hull_meV_per_atom": 78, "magnetic_order": "antiferromagnetic"}, "notes_on_the_results": {"notes": ["Part of In 5p lies far down, among the s bands, which pull its lower mark down to −11.0 eV, and can pull its centre too, which comes out at −4.55 eV, so neither is given as a value.", "The remaining notes are on the crystal's structure and ground state.", "The crystal lies 78 meV per atom above another structure of this formula, one built by analogy with a form of BiGa₂Se₄, in space group P4/nnc.", "A non-collinear magnetic order, of which none was calculated, is likely to be lower."]}, "run_times": {"this_property": ["Our DFT code, r²SCAN+rVV10 single point with density of states (14 atoms, 75 k-points, 405-point k-mesh for the density of states, spin-polarised): 2.1 min on 16 vCPUs (AMD EPYC)."]}}